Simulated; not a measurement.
{"formula": "C6H6CdN4O4", "space_group": "P-1", "property": "spin–orbit splittings at the band edges", "method": {"name": "r²SCAN with spin–orbit coupling", "program": "dft", "known_error": "In our tests on 11 semiconductors with no atom heavier than tellurium, r²SCAN's split-off energies were typically 5% under the measured ones (in Carrier and Wei, arXiv:cond-mat/0403409), while its gaps are usually too narrow, and its spin splittings have had only one test against measurement (Sakano et al., arXiv:1205.3005)."}, "notes": ["The bands, and so the gap, were made self-consistent with spin–orbit coupling, with no atom moved.", "The crystal has an inversion, which with time reversal keeps every level twofold, so no band's spins are split.", "Coordinates of k are in the reciprocal axes of the conventional cell.", "The remaining notes are on the crystal's structure and ground state.", "r²SCAN makes azides too stable beside N₂. So an azide can seem stable though the real one would release energy by giving off N₂.", "The gap in r²SCAN+rVV10 is typically 20 to 30% too narrow, by our tests."], "caution": "The crystal's structure or ground state is in some doubt; see the notes after the results.", "values": {"r²SCAN_gap_without_the_coupling_eV": 2.72, "r²SCAN_gap_with_the_coupling_eV": 2.71, "valence_top_at": "near k = (−0.29, 0.17, 0.44)", "conduction_bottom_at": "near k = (0.38, −0.44, 0)", "valence_spin_splitting_meV": 0, "valence_spin_splitting_coefficient_α_eV_Å": 0, "conduction_spin_splitting_meV": 0, "conduction_spin_splitting_coefficient_α_eV_Å": 0}, "structure": {"cell": {"a": 6.56, "b": 7.798, "c": 9.325, "alpha": 98.6, "beta": 99.16, "gamma": 106.94}, "sites": [["Cd", "1a", 0, 0, 0], ["Cd", "1c", 0, 0.5, 0], ["C", "2i", 0.1487, 0.3312, 0.2794], ["C", "2i", 0.1889, 0.2664, 0.5365], ["C", "2i", 0.2077, 0.3937, 0.4453], ["C", "2i", 0.2285, 0.3232, 0.6881], ["C", "2i", 0.2759, 0.5789, 0.512], ["C", "2i", 0.3111, 0.6313, 0.664], ["O", "2i", 0.0484, 0.1626, 0.2309], ["O", "2i", 0.2007, 0.4517, 0.2039], ["O", "2i", 0.3108, 0.5549, 0.8939], ["O", "2i", 0.3598, 0.1327, 0.988], ["N", "2i", 0.1185, 0.7968, 0.1213], ["N", "2i", 0.2917, 0.8626, 0.2057], ["N", "2i", 0.2828, 0.5035, 0.7492], ["N", "2i", 0.4596, 0.9285, 0.2864], ["H", "2i", 0.145, 0.1221, 0.4886], ["H", "2i", 0.2174, 0.234, 0.7665], ["H", "2i", 0.2997, 0.6833, 0.4459], ["H", "2i", 0.3589, 0.7719, 0.7231], ["H", "2i", 0.4022, 0.0816, 0.9007], ["H", "2i", 0.4697, 0.2549, 0.0296]], "relaxed_in": "r²SCAN+rVV10", "starting_structure": "a measured one from the Crystallography Open Database"}, "ground_state": {"method": "r²SCAN+rVV10", "program": "dft", "energy_above_hull_meV_per_atom": 327, "magnetic_order": "none"}, "notes_on_the_results": {"notes": ["Without the coupling, neither edge is a threefold level that lies clear of the other bands, so no split-off energy is given.", "The remaining notes are on the crystal's structure and ground state.", "The crystal's relaxation moved far from the starting structure."]}, "run_times": {"this_property": ["r²SCAN single point, 2 runs (42 atoms): 11 s (24 k-points) and 20 s (96 k-points) on 16 vCPUs (AMD EPYC).", "r²SCAN single point with band energies, 3 runs (42 atoms, 24 k-points): from 12 s (bands at 30 k-points) to 23 s (bands at 118 k-points) on 16 vCPUs (AMD EPYC), summing to 52 s.", "r²SCAN+SOC single point with band energies (42 atoms, 24 k-points, with a search for the band edges over many further k-points): 33 s on 16 vCPUs (AMD EPYC).", "Together these used 31 vCPU-minutes."]}}